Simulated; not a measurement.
{"formula": "Er7IrI12", "space_group": "R-3", "property": "band gap under pressure", "method": {"name": "r²SCAN+rVV10, from cells of slightly less and more volume with the shape and atoms relaxed, at 0 K", "program": "our DFT code", "known_error": "In our tests of r²SCAN on nine mostly stiff crystals without moments, the gap's dE/d ln V was on average 1.0 eV from the measured one and its dE/dP 7 meV per GPa, though a soft crystal's error per GPa can be many times that; none of those tests used our PAW files with 4f in the core."}, "notes": ["With 4f held in the core, the band edges are those of the other electrons, and the real crystal may have a 4f level between them.", "The slopes leave out spin–orbit coupling, which can change them.", "The remaining notes are on the crystal's structure and ground state.", "Er is calculated as trivalent, with its 4f electrons held in the core, so their moment and levels are left out. Its PAW file is pslibrary's, regenerated with an added f projector that was set by agreement with VASP.", "The ground state's values with spin–orbit coupling are our DFT code's without it, plus the changes that VASP finds in r²SCAN, since our DFT code can't add it with our PAW files that hold 4f electrons in the core."], "caution": "The crystal's structure or ground state is in some doubt; see the notes after the results.", "structure": {"cell": {"a": 15.31, "c": 10.658}, "sites": [["Er", "3a", 0, 0, 0], ["Er", "18f", 0.0439, 0.1592, 0.3607], ["Ir", "3b", 0, 0, 0.5], ["I", "18f", 0.0159, 0.5872, 0.1586], ["I", "18f", 0.0505, 0.1801, 0.8402]], "relaxed_in": "r²SCAN+rVV10", "starting_structure": "a calculated one from the Materials Project"}, "values": {"gap_slope_with_pressure_meV_per_GPa": -134, "gap_slope_with_log_volume_eV": 3.02, "least_direct_gap_slope_with_log_volume_eV": 2.94, "hydrostatic_bulk_modulus_GPa": 22.5}, "ground_state": {"method": "r²SCAN+rVV10", "program": "our DFT code", "energy_above_hull_meV_per_atom": 0, "band_gap_eV": 0.35, "band_gap_with_spin_orbit_eV": 0.27, "magnetic_order_without_4f_moments": "none"}, "notes_on_the_results": {"notes": ["With 1% less and more volume (steps of 0.01 in ln V), and the shape and atoms relaxed, the pressure changes by +0.23 and −0.22 GPa, which is a bulk modulus of 22.5 GPa. Each 1% of volume changes a by 0.30% and c by 0.39%.", "The r²SCAN+rVV10 gap changes by −30 meV when squeezed and by +30 meV when stretched, so dE/d ln V is 3.02 eV and dE/dP is −133.8 meV per GPa.", "The least direct gap changes by −30 meV when squeezed and by +29 meV when stretched, so its dE/d ln V is 2.94 eV and its dE/dP is −130.5 meV per GPa.", "The remaining notes are on the crystal's structure and ground state.", "The ground state's band edges weren't searched for again with spin–orbit coupling, so its gap with that may be too wide.", "In r²SCAN+rVV10, a gap as narrow as this crystal's is often half the real one, or less."]}, "run_times": {"this_property": ["Our DFT code, r²SCAN+rVV10 relaxation in a fixed cell, 7 runs (20 atoms, 4×4×4 k-mesh): from 11 s (1 step) to 78 s (5 steps) on 16 vCPUs, summing to 4.3 min.", "Our DFT code, r²SCAN+rVV10 single point with band energies, 3 runs (20 atoms, 28 k-points, bands at 31 k-points): 22 to 30 s each on 16 vCPUs (Intel Xeon), summing to 78 s.", "Together these used 90 vCPU-minutes."]}}